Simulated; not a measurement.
{"formula": "RuRhAl2", "space_group": "Fm-3m", "property": "orbital make-up of the electronic states", "method": {"name": "r²SCAN, with Löwdin's projections of the states", "program": "our DFT code", "known_error": "In our tests on 61 crystals, our DFT code and VASP agreed within 0.05 eV on a centre and 1 point on a share nine times in ten, but another choice of orbitals often changes a share by 10 to 60% of itself, and typically moves a centre by 0.1 eV, or by 0.3 for an early metal's d and 0.7 for a metal's p."}, "notes": ["Our DFT code projects the states on free atoms' orbitals, made orthogonal by Löwdin's method, and our own script averages over energy, so counts and shares are approximate.", "A shell's centre is the mean energy of the middle 80% of its filled states, over all its element's atoms, and its marks are the means around their 10% and 90% points. Its count includes its share of the bonds, so a formally empty shell has one too.", "Energies are from the Fermi level, and states are counted down to −12 eV, or −17 for Al 3p. A shell may have gaps between its marks, so its centre is a mean and needn't be a level. Weight in a distant band can pull a mark far out, and the centre too.", "Densities of states are of both spins, and are converged to about 5%, except beside narrow peaks and in dips. Those at the Fermi level are averaged over about 0.1 eV, so beside a steep edge they take in its tail.", "The rest of the states lies in shells that aren't named, such as most elements' outer s, or in no orbital, as between the atoms. Most metals' empty p shells aren't projected on, so their neighbours' counts and shares take in part of that weight."], "values": {"filled_shells": {"Ru 4d": {"electrons_per_atom": 7.7, "centre_eV": -2.12, "lower_mark_eV": -5.0, "upper_mark_eV": -0.6}, "Rh 4d": {"electrons_per_atom": 8.5, "centre_eV": -2.82, "lower_mark_eV": -5.1, "upper_mark_eV": -0.9}, "Al 3p": {"electrons_per_atom": 2.0, "centre_eV": -3.92, "lower_mark_eV": -7.3, "upper_mark_eV": -1.1}}, "states_at_the_fermi_level_per_eV_per_atom": 0.25, "mean_states_per_eV_per_atom_in_ranges_from_the_fermi_level": {"−1.5 to 0 eV": 1.0, "−0.3 to 0 eV": 0.3, "0 to 0.3 eV": 0.22, "0 to 1.5 eV": 0.17}, "shares_at_the_fermi_level_percent": {"Ru 4d": 46, "Al 3p": 24, "Rh 4d": 20, "the rest": 10}, "states_at_the_fermi_level_per_eV_per_atom_of_its_element": {"Ru 4d": 0.45, "Rh 4d": 0.2, "Al 3p": 0.12}}, "structure": {"cell": {"a": 5.951}, "sites": [["Ru", "4a", 0, 0, 0], ["Rh", "4b", 0.5, 0.5, 0.5], ["Al", "8c", 0.25, 0.25, 0.25]], "relaxed_in": "r²SCAN", "starting_structure": "a calculated one from the Open Quantum Materials Database"}, "ground_state": {"method": "r²SCAN", "program": "our DFT code", "energy_above_hull_meV_per_atom": 0, "magnetic_order": "none"}, "notes_on_the_results": {"notes": ["Within 1.5 eV of the Fermi level the density of states, per eV and atom and averaged over about 0.1 eV, is highest (1.87) at −1.20 eV. It stays above half of that from −1.43 to −0.63 eV. Within 1.5 eV of the Fermi level it is lowest (0.12) at +1.05 eV."]}, "run_times": {"this_property": ["Our DFT code, r²SCAN single point with density of states (4 atoms, 10×10×10 k-mesh, 19×19×19 k-mesh for the density of states): 7 s on 4 vCPUs (AMD EPYC)."]}}